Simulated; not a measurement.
{"series": "A metal's adatom takes a ligand from the terrace and desorbs (the metal and its face: Ti on Ti(0001); the atoms of that element that it already has: 2; its other ligands, which are O atoms: 0; the atoms of that element on the cell's terrace: 1)", "what_changes": "the element that it takes", "about": "These values are gathered from the members' own records, and the series may have further members that aren't given here. A pair of members is compared in the methods that have both. The methods disagree on it if two put it in opposite orders, each by more than any stated margin, and it's otherwise too close to tell if one is within that margin. Signs are counted likewise. A percentage is null where the mean size is within the margin. Agreement between methods doesn't show that they're right.", "quantities": [{"quantity": "the barrier to the ligand's uptake, from the lowest earlier minimum, in eV", "methods_and_checks": ["Plane-wave PAW DFT on slabs in the DFT code, with no zero-point terms. A learned potential proposed the structures, r²SCAN+rVV10 converged them, and any other method is a single point on those. This sort of step hasn't been checked against measurements. In a related check of 14 measured bonds of H, O, Cl and I atoms to metals, r²SCAN+rVV10 overbound by a mean 12% (28% in the four with a halogen), where RPBE erred by 5%. The methods' agreement is therefore also counted without them. Each member's path starts from just one arrangement. So a difference of several tenths of an eV, or as much as a barrier itself, may only reflect the side from which the ligand comes, or a missed path."], "members": [{"member": "F", "note": "Its own record lists a doubt.", "r²SCAN+rVV10": 0.63, "rev-vdW-DF2": 0.67, "RPBE": 0.61}, {"member": "Cl", "note": "Another ligand's bond also changes on the way, so the path isn't that of this uptake alone. One of its adsorbed product's ligands still sits in a hollow of the terrace."}, {"member": "Br", "note": "Another ligand's bond also changes on the way, so the path isn't that of this uptake alone."}, {"member": "I", "note": "Its own record lists a doubt. One of its adsorbed product's ligands still sits in a hollow of the terrace. The barrier counts from before a move of 1.6 Å to the path's start, whose own saddle wasn't located. ", "r²SCAN+rVV10": 0.08, "rev-vdW-DF2": 0.12, "RPBE": 0.13}], "agreement": {"margin": 0.03, "rev-vdW-DF2 against r²SCAN+rVV10": {"on_each_member's_sign": {"agree": 2, "disagree": 0}, "on_each_pair's_order": {"agree": 1, "disagree": 0}, "mean_difference": 0.04, "mean_absolute_difference_as_percent_of_the_mean_size": 11.3, "mean_absolute_difference_in_changes_between_members_as_percent_of_their_mean_size": 0.0}, "RPBE against r²SCAN+rVV10": {"on_each_member's_sign": {"agree": 2, "disagree": 0}, "on_each_pair's_order": {"agree": 1, "disagree": 0}, "mean_difference": 0.015, "mean_absolute_difference_as_percent_of_the_mean_size": 9.9, "mean_absolute_difference_in_changes_between_members_as_percent_of_their_mean_size": 12.7}}}, {"quantity": "the reaction energy of the ligand's uptake, to the lowest adsorbed product found, in eV", "methods_and_checks": ["Plane-wave PAW DFT on slabs in the DFT code, with no zero-point terms. A learned potential proposed the structures, r²SCAN+rVV10 converged them, and any other method is a single point on those. This sort of step hasn't been checked against measurements. In a related check of 14 measured bonds of H, O, Cl and I atoms to metals, r²SCAN+rVV10 overbound by a mean 12% (28% in the four with a halogen), where RPBE erred by 5%. The methods' agreement is therefore also counted without them."], "members": [{"member": "F", "note": "Its own record lists a doubt.", "r²SCAN+rVV10": 0.53, "rev-vdW-DF2": 0.55, "RPBE": 0.53}, {"member": "Cl", "note": "Its own record lists a doubt. One of its adsorbed product's ligands still sits in a hollow of the terrace.", "r²SCAN+rVV10": 0.28, "rev-vdW-DF2": 0.32, "RPBE": 0.4}, {"member": "Br", "note": "Its own record lists a doubt.", "r²SCAN+rVV10": 0.32, "rev-vdW-DF2": 0.36, "RPBE": 0.3}, {"member": "I", "note": "Its own record lists a doubt. One of its adsorbed product's ligands still sits in a hollow of the terrace.", "r²SCAN+rVV10": 0.08, "rev-vdW-DF2": 0.1, "RPBE": 0.12}], "agreement": {"margin": 0.03, "rev-vdW-DF2 against r²SCAN+rVV10": {"on_each_member's_sign": {"agree": 4, "disagree": 0}, "on_each_pair's_order": {"agree": 6, "disagree": 0}, "mean_difference": 0.03, "mean_absolute_difference_as_percent_of_the_mean_size": 9.9, "mean_absolute_difference_in_changes_between_members_as_percent_of_their_mean_size": 5.8}, "RPBE against r²SCAN+rVV10": {"on_each_member's_sign": {"agree": 4, "disagree": 0}, "on_each_pair's_order": {"agree": 5, "disagree": 1}, "mean_difference": 0.035, "mean_absolute_difference_as_percent_of_the_mean_size": 14.9, "mean_absolute_difference_in_changes_between_members_as_percent_of_their_mean_size": 33.1}}}, {"quantity": "the desorption energy of the lowest adsorbed product found, in eV", "methods_and_checks": ["Plane-wave PAW DFT on slabs in the DFT code, with no zero-point terms. A learned potential proposed the structures, r²SCAN+rVV10 converged them, and any other method is a single point on those. This sort of step hasn't been checked against measurements. In a related check of 14 measured bonds of H, O, Cl and I atoms to metals, r²SCAN+rVV10 overbound by a mean 12% (28% in the four with a halogen), where RPBE erred by 5%. The methods' agreement is therefore also counted without them."], "members": [{"member": "F", "note": "Its own record lists a doubt.", "r²SCAN+rVV10": 3.68, "rev-vdW-DF2": 3.77, "RPBE": 2.39}, {"member": "Cl", "note": "Its own record lists a doubt. One of its adsorbed product's ligands still sits in a hollow of the terrace.", "r²SCAN+rVV10": 4.77, "rev-vdW-DF2": 4.93, "RPBE": 3.21}, {"member": "Br", "note": "Its own record lists a doubt.", "r²SCAN+rVV10": 4.91, "rev-vdW-DF2": 5.06, "RPBE": 3.48}, {"member": "I", "note": "Its own record lists a doubt. One of its adsorbed product's ligands still sits in a hollow of the terrace.", "r²SCAN+rVV10": 5.7, "rev-vdW-DF2": 5.85, "RPBE": 4.07}], "agreement": {"margin": 0.03, "all methods but RPBE": {"on_each_member's_sign": {"agree": 4, "disagree": 0}, "on_each_pair's_order": {"agree": 6, "disagree": 0}}, "all methods": {"on_each_member's_sign": {"agree": 4, "disagree": 0}, "on_each_pair's_order": {"agree": 6, "disagree": 0}}, "rev-vdW-DF2 against r²SCAN+rVV10": {"on_each_member's_sign": {"agree": 4, "disagree": 0}, "on_each_pair's_order": {"agree": 6, "disagree": 0}, "mean_difference": 0.137, "mean_absolute_difference_as_percent_of_the_mean_size": 2.9, "mean_absolute_difference_in_changes_between_members_as_percent_of_their_mean_size": 3.4}, "RPBE against r²SCAN+rVV10": {"on_each_member's_sign": {"agree": 4, "disagree": 0}, "on_each_pair's_order": {"agree": 6, "disagree": 0}, "mean_difference": -1.48, "mean_absolute_difference_as_percent_of_the_mean_size": 31.0, "mean_absolute_difference_in_changes_between_members_as_percent_of_their_mean_size": 18.5}}}, {"quantity": "the reaction energy, to the product in the gas, in eV", "methods_and_checks": ["Plane-wave PAW DFT on slabs in the DFT code, with no zero-point terms. A learned potential proposed the structures, r²SCAN+rVV10 converged them, and any other method is a single point on those. This sort of step hasn't been checked against measurements. In a related check of 14 measured bonds of H, O, Cl and I atoms to metals, r²SCAN+rVV10 overbound by a mean 12% (28% in the four with a halogen), where RPBE erred by 5%. The methods' agreement is therefore also counted without them."], "members": [{"member": "F", "note": "Its own record lists a doubt.", "r²SCAN+rVV10": 4.21, "rev-vdW-DF2": 4.32, "RPBE": 2.92}, {"member": "Cl", "note": "Its own record lists a doubt. One of its adsorbed product's ligands still sits in a hollow of the terrace.", "r²SCAN+rVV10": 5.04, "rev-vdW-DF2": 5.25, "RPBE": 3.61}, {"member": "Br", "note": "Its own record lists a doubt.", "r²SCAN+rVV10": 5.24, "rev-vdW-DF2": 5.42, "RPBE": 3.78}, {"member": "I", "note": "Its own record lists a doubt. One of its adsorbed product's ligands still sits in a hollow of the terrace.", "r²SCAN+rVV10": 5.78, "rev-vdW-DF2": 5.95, "RPBE": 4.19}], "agreement": {"margin": 0.03, "all methods but RPBE": {"on_each_member's_sign": {"agree": 4, "disagree": 0}, "on_each_pair's_order": {"agree": 6, "disagree": 0}}, "all methods": {"on_each_member's_sign": {"agree": 4, "disagree": 0}, "on_each_pair's_order": {"agree": 6, "disagree": 0}}, "rev-vdW-DF2 against r²SCAN+rVV10": {"on_each_member's_sign": {"agree": 4, "disagree": 0}, "on_each_pair's_order": {"agree": 6, "disagree": 0}, "mean_difference": 0.167, "mean_absolute_difference_as_percent_of_the_mean_size": 3.3, "mean_absolute_difference_in_changes_between_members_as_percent_of_their_mean_size": 6.3}, "RPBE against r²SCAN+rVV10": {"on_each_member's_sign": {"agree": 4, "disagree": 0}, "on_each_pair's_order": {"agree": 6, "disagree": 0}, "mean_difference": -1.44, "mean_absolute_difference_as_percent_of_the_mean_size": 28.5, "mean_absolute_difference_in_changes_between_members_as_percent_of_their_mean_size": 18.9}}}]}